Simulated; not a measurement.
{"formula": "ZrGeTe4", "space_group": "Cmc2_1", "property": "the gap in a hybrid whose share of exact exchange follows the crystal's screening", "method": {"name": "a dielectric-dependent hybrid, starting from the crystal as relaxed in r²SCAN+rVV10", "program": "dft", "run_in": "DD-r²SCANH", "by_quantity": ["band gap: DD-r²SCANH; without spin–orbit coupling, which may invert its bands"], "in_general": "DD-r²SCANH is r²SCAN with a share 1/ε∞ of exact exchange at every range. Elements beyond Ni bring spin–orbit coupling, except beside some lanthanides. Zero-point motion, narrowing wide gaps by up to 1 eV, is omitted. Allowing for both, over 39 solids (Riemelmoser et al., 2026, Nat. Commun. 17, 8323) its mean error was 0.1 eV for gaps under 4.5 eV and 0.4 above. HSE06 rivals it only below 2 eV. The DFT code gives the permittivity and the levels, and our own scripts find the band edges among them.", "caveats": ["This hybrid has no fitted number, but its authors chose r²SCAN as its base by agreement with measured band gaps, and this crystal may have been among those compared."]}, "caution": "Some of these results are doubtful; see the notes after them.", "values": {"band_gap_by_DD-r²SCANH_in_eV": null, "excess_of_the_least_direct_gap_over_the_band_gap_by_DD-r²SCANH_in_eV": null, "electronic_permittivity_by_r²SCAN": 13.5}, "structure": {"cell": {"a": 4.007, "b": 16.194, "c": 11.078}, "sites": [["Zr", "4a", 0, 0.1529, 0], ["Ge", "4a", 0, 0.2716, 0.1911], ["Te", "4a", 0, 0.1208, 0.7264], ["Te", "4a", 0, 0.2217, 0.4233], ["Te", "4a", 0, 0.3994, 0.6859], ["Te", "4a", 0, 0.4815, 0.4698]], "relaxed_in": "r²SCAN+rVV10", "starting_structure": "a measured one from the Crystallography Open Database"}, "notes_on_the_results": {"notes": ["The DFT code calculated the crystal as relaxed in r²SCAN+rVV10, with no atom moved, in the dielectric-dependent hybrid DD-r²SCANH, which here is r²SCAN with 7.4% exact exchange at every range.", "That share is the inverse of the electronic permittivity, which by perturbation theory in r²SCAN is 13.5, the mean of the principal values 10.0, 14.9 and 15.6. One share is a rough description of screening that differs so much by direction.", "Band gap in DD-r²SCANH, without spin–orbit coupling: 0.77 eV, indirect, from the zone-boundary point k = (0, 1, 0) to the zone-boundary point k = (0, 0, 0.5). The least direct gap is 0.87 eV, at the zone-boundary point k = (0, 1, 0). Here k is in the reciprocal axes of the conventional cell.", "The gap with the coupling isn't given. With the coupling, r²SCAN's gap is 0.38 eV, but it may be one between inverted bands, which this hybrid would misjudge. In an ordinary gap the coupling makes about the same change in r²SCAN and in the hybrid, and that couldn't be shown here."], "on_the_method": {"caveats": ["The gap with the coupling isn't given. With the coupling, r²SCAN's gap is 0.38 eV, but it may be one between inverted bands, which this hybrid would misjudge."]}}, "run_times": {"this_calculation": ["r²SCAN DFPT permittivity and Born charges with their ground state (12 atoms, 120 k-points, further k-points of its own for the field's response): 2.6 min on 16 vCPUs (AMD EPYC).", "r²SCAN-based global hybrid single point (12 atoms, 81 k-points): 2.7 min on 32 vCPUs (Intel Xeon).", "r²SCAN-based global hybrid single point with band energies (12 atoms, 81 k-points, bands at 5 k-points): 5.5 min on 32 vCPUs (Intel Xeon).", "r²SCAN+SOC single point with band energies (12 atoms, 48 k-points, with a search for the band edges over many further k-points): 29 s on 16 vCPUs (AMD EPYC).", "Together these used 5.2 vCPU-hours."]}}